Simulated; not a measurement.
{"formula": "TeO2", "space_group": "P4_12_12", "property": "elastic stiffness", "method": {"name": "r²SCAN, from the stresses under strains of about 1% with the atoms relaxed, at 0 K", "program": "dft", "known_error": "In our tests of r²SCAN on semiconductors and insulators without moments, the bulk modulus was typically 6% from the measured one (167 crystals), and the shear modulus 4%, mostly too high (57)."}, "notes": ["The constants are the independent ones, in Voigt's notation, with x along a and y in the plane of a and b.", "The first three moduli are a polycrystal's, as Hill's means of Reuss's and Voigt's bounds, and they give the sound speeds and the Debye temperature. The hydrostatic bulk modulus is a single crystal's, in the limit of zero pressure. The minimum conductivity is Cahill's estimate of what vibrations alone would carry in the same solid fully disordered, at high temperature, and isn't the crystal's.", "An elastically stable crystal can still have unstable vibrations.", "The values leave out spin–orbit coupling.", "The remaining notes are on the crystal's structure and ground state.", "The gap in r²SCAN is typically 20 to 30% too narrow, by our tests."], "caution": "Some of these results are doubtful; see the notes after them.", "values": {"bulk_modulus_GPa": 39.9, "shear_modulus_GPa": 20.3, "young_modulus_GPa": 52.1, "poisson_ratio": 0.28, "elastically_stable": true, "elastic_constants_GPa": {"C11": 52.1, "C12": 46.4, "C13": 18.3, "C33": 89.1, "C44": 26.6, "C66": 60.7}, "density_g_per_cm3": 5.86, "hydrostatic_bulk_modulus_GPa": 39.8, "bulk_modulus_bounds_GPa": [39.8, 39.9], "shear_modulus_bounds_GPa": [10.5, 30.1], "universal_anisotropy_index": 9.4, "bulk_over_shear_modulus": 1.96, "young_moduli_along_x_y_z_GPa": [10.7, 10.7, 82.3], "linear_compressibilities_along_x_y_z_per_TPa": [8.73, 8.73, 7.64], "longitudinal_sound_speed_km_per_s": 3.38, "transverse_sound_speed_km_per_s": 1.86, "mean_sound_speed_km_per_s": 2.07, "debye_temperature_K": 250, "minimum_lattice_thermal_conductivity_W_per_m_K": 0.65}, "measured": ["The measured bulk modulus is 45.3 GPa, at 303 K, by resonant ultrasound spectroscopy, on a single crystal (Ogi et al., Physical Review B, 2004).", "The measured hardness is 3.96 GPa, a Vickers hardness, under 0.049 N, by microindentation, on a single crystal (Han et al., arXiv:2403.00495, 2024).", "The measured Debye temperature is 235 K, from elastic constants near 0 K, on a single crystal (Ledbetter et al., Journal of Applied Physics, 2004).", "The measured elastic constants are C₁₁ = 55.8 GPa, C₁₂ = 51.1 GPa, C₁₃ = 22.9 GPa, C₃₃ = 106.6 GPa, C₄₄ = 26.6 GPa and C₆₆ = 65.8 GPa, at 303 K, by resonant ultrasound spectroscopy, on a single crystal (Ogi et al., Physical Review B, 2004).", "Crystals usually soften as they warm, so a modulus that is measured at room temperature tends to lie below the true one at 0 K.", "A hardness depends on the load, and on the sample's defects and grain size.", "Measured: C11 56 GPa (paratellurite, single crystal, constant electric field).", "Measured: C11 59.5 GPa (single crystal, resonant ultrasound down to 10 K).", "Measured: C11 53.2 GPa.", "Measured: C12 51.55 GPa (tetragonal, single crystal, 298 K).", "Measured: C12 48.6 GPa.", "Measured: C12 51.2 GPa (tetragonal, single crystal, 298 K).", "Measured: C13 22 GPa (tetragonal, single crystal).", "Measured: C13 21.8 GPa (single crystal).", "Measured: C13 21.8 GPa (tetragonal, single crystal, 298 K).", "Measured: C33 105.8 GPa (tetragonal, single crystal, 298 K).", "Measured: C33 108.5 GPa (paratellurite, 298 K).", "Measured: C33 105.8 GPa (single crystal).", "Measured: C44 26.68 GPa (tetragonal, single crystal, 298 K).", "Measured: C44 26.7 GPa (paratellurite).", "Measured: C44 26.5 GPa (paratellurite, single crystal, constant electric field).", "Measured: C66 66.8 GPa (paratellurite, single crystal).", "Measured: C66 65.9 GPa (single crystal).", "Measured: C66 66.14 GPa (tetragonal, single crystal, 298 K).", "Measured: Debye temperature 231.9 K (single crystal, 303 K, from elastic constants, resonant ultrasound elastic constants).", "Measured: Debye temperature 250.5 K (tetragonal, 293 K, from elastic constants, Hill average of measured single-crystal constants).", "Measured: Debye temperature 232 K (tetragonal, single crystal, calorimetric, low-temperature limit, from heat capacity at 0.06-0.28 K, relaxation calorimetry).", "Measured: Poisson's ratio 0.31 (tetragonal, 298 K, Hill average from single-crystal constants, ultrasonic pulse).", "Measured: Young's modulus 45 GPa.", "Measured: bulk modulus 46.75 GPa (tetragonal, 298 K, isothermal, Hill average from single-crystal constants, ultrasonic pulse).", "Measured: bulk modulus 45 GPa (paratellurite, 298 K, adiabatic).", "Measured: bulk modulus 44.4 GPa (paratellurite, powder, isothermal, diamond anvil cell XRD).", "Measured: density 6 g/cm³ (paratellurite, 293 K).", "Measured: density 5.99 g/cm³ (paratellurite, 298 K).", "Measured: density 6.02 g/cm³ (298 K).", "Measured: longitudinal speed of sound 3.472 km/s (tetragonal, 293 K, Hill average from single-crystal constants, ultrasonic pulse).", "Measured: longitudinal speed of sound 3.512 km/s (tetragonal, 298 K, Hill average from single-crystal constants, ultrasonic pulse).", "Measured: mean speed of sound 1.907 km/s (single crystal, 303 K).", "Measured: shear modulus 19 GPa (paratellurite, 298 K, isotropic average).", "Measured: shear modulus 20.4 GPa (paratellurite, 298 K, isotropic average).", "Measured: shear modulus 20.15 GPa (tetragonal, 298 K, Hill average from single-crystal constants, ultrasonic pulse).", "Measured: transverse speed of sound 0.62 km/s (slow shear wave).", "Measured: transverse speed of sound 0.617 km/s (slow shear mode)."], "structure": {"cell": {"a": 4.845, "c": 7.704}, "sites": [["Te", "4a", 0.0299, 0.0299, 0], ["O", "8b", 0.1389, 0.262, 0.184]], "relaxed_in": "r²SCAN", "starting_structure": "a calculated one from the Materials Project"}, "ground_state": {"method": "r²SCAN", "program": "dft", "energy_above_hull_meV_per_atom": 0, "magnetic_order": "none"}, "notes_on_the_results": {"notes": ["The crystal is so anisotropic that its polycrystal's shear modulus, and what follows from that, is only a rough guide.", "The remaining notes are on the crystal's structure and ground state.", "The crystal's relaxation began in space group P2_12_12_1 with 12 atoms in the primitive cell, and ended within 0.03 Å of the higher symmetry of space group P4_12_12."]}, "run_times": {"this_property": ["r²SCAN relaxation in a fixed cell for the elastic constants, 6 runs (12 atoms, 100 k-points): from 15 s (5 steps) to 72 s (7 steps) on 16 vCPUs (AMD EPYC), summing to 3.0 min.", "r²SCAN relaxation in a fixed cell for the elastic constants (12 atoms, 100 k-points, 1 step): 11 s on 4 vCPUs (AMD EPYC).", "Together these used 49 vCPU-minutes."]}}